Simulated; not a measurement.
{"formula": "GeIr2Se5", "space_group": "P2/m", "property": "relaxed structure and formation energy", "method": {"name": "r²SCAN+rVV10", "program": "dft", "known_error": "On layered crystals in our tests, it missed measured formation enthalpies by 0.08 eV per atom and volumes by 1.9% on average. Its competing phases and elements may have used one too. Put on one zero, their energies agreed within 0.13 meV per atom in nine of ten, but about one magnetic run in fifty ended in another state."}, "notes": ["A learned potential took the relaxation's first steps, and DFT finished it. No distortion of lower symmetry was looked for, except any that an order of spins or orbitals brings, so the crystal may be unstable against one.", "The values with spin–orbit coupling rest on a further run, with no atom moved. All the others leave it out.", "The hull is built from a list of measured and predicted phases of these elements, in the same method. Most of those were relaxed by a learned potential and then loosely by DFT, which in a few left the potential's cell as it was.", "In our tests the cohesive energies of 22 transition metals missed by 0.4 eV per atom on average, and a compound carries its elements' errors in proportion.", "A label such as Ir1 counts that element's sites, in the structure's order.", "The formation energy is relative to diamond Ge, fcc Ir and trigonal Se.", "Our list of phases has no other structure of this formula, so none was compared."], "caution": "Some of these results are doubtful; see the notes after them.", "structure": {"cell": {"a": 7.665, "b": 3.703, "c": 12.342, "beta": 102.93}, "sites": [["Ge", "2m", 0.1674, 0, 0.3343], ["Ir", "2m", 0.2545, 0, 0.1553], ["Ir", "2n", 0.248, 0.5, 0.844], ["Se", "2m", 0.1626, 0, 0.7049], ["Se", "2m", 0.3357, 0, 0.9733], ["Se", "2n", 0.0459, 0.5, 0.1067], ["Se", "2n", 0.2415, 0.5, 0.4586], ["Se", "2n", 0.4719, 0.5, 0.2308]], "relaxed_in": "r²SCAN+rVV10", "before_relaxation": {"source": "a guess, made by putting other elements into another crystal's structure, and relaxing or resizing it with learned potentials", "space_group": "P2/m", "cell": {"a": 7.711, "b": 3.723, "c": 12.793, "beta": 102.69}, "sites": [["Ge", "2m", 0.1599, 0, 0.323], ["Ir", "2m", 0.251, 0, 0.1507], ["Ir", "2n", 0.2514, 0.5, 0.8496], ["Se", "2m", 0.168, 0, 0.7145], ["Se", "2m", 0.3367, 0, 0.9743], ["Se", "2n", 0.0432, 0.5, 0.1033], ["Se", "2n", 0.2305, 0.5, 0.4431], ["Se", "2n", 0.4672, 0.5, 0.2223]]}}, "values": {"formation_energy_eV_per_atom": -0.451, "energy_above_hull_meV_per_atom": 0, "cohesive_energy_eV_per_atom": 4.55, "band_gap_eV": 0.78, "gap_is_direct": false, "least_direct_gap_eV": 1.08, "density_g_per_cm3": 8.29, "volume_Å3_per_atom": 21.34, "magnetic_order": "none", "formation_energy_with_spin_orbit_eV_per_atom": -0.445, "band_gap_with_spin_orbit_eV": 0.8, "least_direct_gap_with_spin_orbit_eV": 1.08, "dimensions_of_bonding": 2, "is_polar": false, "nearest_neighbours_Å": {"Ge–Se": 2.39, "Ir–Se": 2.43}, "neighbours": {"Ge": "3 Se (2 at 2.39 and 1 at 2.47 Å) and 1 Ir at 2.45 Å [GeSe₃, with angles of 102°]", "Ir1": "5 Se (2 at 2.43, 1 at 2.46 and 2 at 2.53 Å) and 1 Ge at 2.45 Å", "Ir2": "6 Se at 2.44 to 2.52 Å [IrSe₆ octahedron, angles 82 to 99°]", "Se1": "1 Ge at 2.47 Å and 2 Ir at 2.51 Å", "Se2 and Se3": "3 Ir at 2.43 to 2.46 Å and 1 Se at 2.46 to 2.57 Å", "Se4": "2 Ge at 2.39 Å (102° apart)", "Se5": "3 Ir (1 at 2.52 and 2 at 2.53 Å)"}, "shortest_distances_of_other_pairs_Å": {"Ge–Ge": 3.7, "Ir–Ir": 3.7}, "lowest_mixture_of_other_formulas": [{"formula": "IrSe2", "space_group": "Pnma", "share_of_atoms": 0.643, "formation_energy_eV_per_atom": -0.414, "structure_is_from": "the Materials Project"}, {"formula": "GeSe2", "space_group": "I-42d", "share_of_atoms": 0.214, "formation_energy_eV_per_atom": -0.301, "structure_is_from": "the Materials Project"}, {"formula": "Ge3Ir2Se3", "space_group": "R-3", "share_of_atoms": 0.143, "formation_energy_eV_per_atom": -0.517, "structure_is_from": "the Materials Project"}], "energy_above_that_mixture_meV_per_atom": -46}, "notes_on_the_results": {"notes": ["Through its 3 Se, Ge shares corners with 2 Ge (Ge–Se–Ge 102°) and 2 Ir. Through its 5 Se, Ir1 shares edges with 2 Ir, and corners with 6 Ir (Ir–Se–Ir 114 to 122°). Through its 6 Se, Ir2 shares edges with 2 Ir, and corners with 2 Ge and 6 Ir (Ir–Se–Ir 114 to 122°).", "The strongest bonds, judged by their lengths, form layers, and the shortest contact between those is Se–Se at 3.72 Å.", "No moments survive from a start with parallel spins.", "The band gap is indirect, from the zone-boundary point k = (0, 0.5, 0.5) to the zone-boundary point k = (0.5, 0.5, −0.5). The least direct gap lies at the zone-boundary point k = (0, 0, 0.5). Here k is in the reciprocal axes of the conventional cell.", "At its size, the gap in r²SCAN+rVV10 is typically 20 to 40% too narrow, by our tests, and can be under half the real one."]}, "run_times": {"relaxation_and_ground_state": ["The learned potential PET-MAD, first guess at the structure, which DFT may not use (16 atoms): 11 s on 4 vCPUs (Intel Xeon).", "r²SCAN+rVV10 single point, 2 runs (16 atoms): 25 s (24 k-points, spin-polarised) and 25 s (40 k-points) on 4 vCPUs (AMD EPYC).", "r²SCAN+rVV10 single point (16 atoms, 144 k-points): 14 s on 16 vCPUs (AMD EPYC).", "r²SCAN+rVV10 relaxation, 2 runs (16 atoms): 17 s (120 k-points, 2 steps) and 27 s (48 k-points, 11 steps) on 16 vCPUs (AMD EPYC).", "r²SCAN+rVV10 single point with band energies, 2 runs (16 atoms, 70 k-points): 13 s (bands at 45 k-points) and 24 s (bands at 130 k-points) on 16 vCPUs (AMD EPYC).", "r²SCAN+rVV10+SOC single point with band energies (16 atoms, 40 k-points, bands at 13 k-points): 29 s on 16 vCPUs (AMD EPYC).", "Together these used 37 vCPU-minutes."]}}